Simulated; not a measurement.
{"formula": "Y3Pt5Cu2", "space_group": "P4/mbm", "property": "plasma frequency and Fermi velocity", "method": {"name": "r²SCAN", "program": "The DFT code and BoltzTraP2 26.3.1", "known_error": "In our tests on 28 metals, its plasma frequencies missed the measured ones by 13% in the median and were mostly too high, most of all in the magnets Fe and FeSn, at 1.7 and 2.6 times the measured."}, "notes": ["BoltzTraP2 interpolated the bands from 416 irreducible k-points. The sums over the Fermi surface are at 300 K, without spin–orbit coupling. The plasma frequency is Drude's, unscreened. All electrons are taken to have one mean free path λ, which isn't calculated. Correlations that make electrons heavier are left out."], "values": {"plasma_frequency_eV": 3.64, "rms_fermi_velocity_1e5_m_per_s": 4.95, "resistivity_times_mean_free_path_1e-16_ohm_m2": 19.4, "lowest_plasma_frequency_eV": 2.91, "highest_plasma_frequency_eV": 4.78, "resistivity_times_mean_free_path_along_best_axis_1e-16_ohm_m2": 11.3, "resistivity_times_mean_free_path_along_worst_axis_1e-16_ohm_m2": 30.1}, "structure": {"cell": {"a": 9.548, "c": 3.927}, "sites": [["Y", "2a", 0, 0, 0], ["Y", "4g", 0.1754, 0.6754, 0], ["Pt", "2c", 0, 0.5, 0.5], ["Pt", "8j", 0.0719, 0.215, 0.5], ["Cu", "4g", 0.3814, 0.8814, 0]], "relaxed_in": "r²SCAN", "starting_structure": "a calculated one from the Alexandria database"}, "ground_state": {"method": "r²SCAN", "program": "dft", "energy_above_hull_meV_per_atom": 24, "magnetic_order": "none"}, "notes_on_the_results": {"notes": ["The plasma frequency is 2.91 eV in the ab plane and 4.78 along c, with a root mean square of 3.64. On their own k-mesh, these sums have 0.37 states per eV and atom at the Fermi level.", "The resistivity times λ is 30.1 × 10⁻¹⁶ Ω m² in the ab plane and 11.3 along c, with a harmonic mean of 19.4."]}, "run_times": {"this_property": ["r²SCAN single point with band energies, 7 runs (20 atoms, 112 k-points): from 14 s (bands at 36 k-points) to 58 s (bands at 416 k-points) on 16 vCPUs (AMD EPYC), summing to 4.2 min.", "BoltzTraP2, band interpolation and Boltzmann transport, 4 runs (20 atoms, 12 bands): from 5 s (36 irreducible k-points) to 5 s (416 irreducible k-points) on 4 vCPUs (AMD EPYC), summing to 20 s.", "Together these used 68 vCPU-minutes."]}}